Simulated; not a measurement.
{"formula": "BaSbO(BO3)", "space_group": "Pnma", "property": "band gap under pressure", "method": {"name": "r²SCAN, from cells of slightly less and more volume with the shape and atoms relaxed, at 0 K", "program": "dft", "known_error": "In our tests of r²SCAN on nine mostly stiff crystals without moments, the gap's dE/d ln V was on average 1.0 eV from the measured one and its dE/dP 7 meV per GPa, though a soft crystal's error per GPa can be many times that."}, "notes": ["The slopes leave out spin–orbit coupling, which can change them.", "The remaining notes are on the crystal's structure and ground state.", "The gap in r²SCAN is typically 20 to 30% too narrow, by our tests."], "caution": "Some of these results are doubtful; see the notes after them.", "values": {"gap_slope_with_pressure_meV_per_GPa": 9.6, "gap_slope_with_log_volume_eV": -0.49, "least_direct_gap_slope_with_log_volume_eV": -0.01, "hydrostatic_bulk_modulus_GPa": 51.1}, "structure": {"cell": {"a": 8.662, "b": 5.076, "c": 9.824}, "sites": [["Ba", "4c", 0.0063, 0.25, 0.1883], ["Sb", "4c", 0.1964, 0.25, 0.5523], ["B", "4c", 0.298, 0.25, 0.9511], ["O", "4c", 0.3036, 0.25, 0.0908], ["O", "4c", 0.4132, 0.25, 0.5802], ["O", "8d", 0.2061, 0.5101, 0.3856]], "relaxed_in": "r²SCAN", "starting_structure": "a guess, made by putting other elements into another crystal's structure, and relaxing or resizing it with learned potentials"}, "ground_state": {"method": "r²SCAN", "program": "dft", "energy_above_hull_meV_per_atom": 0, "band_gap_eV": 4.08, "band_gap_with_spin_orbit_eV": 4.06, "magnetic_order": "none"}, "notes_on_the_results": {"notes": ["With 2% less and more volume (steps of 0.02 in ln V), and the shape and atoms relaxed, the pressure changes by +1.09 and −0.96 GPa, which is a bulk modulus of 51.1 GPa. Each 1% of volume changes a by 0.51%, b by 0.18% and c by 0.31%.", "The r²SCAN gap changes by +9 meV when squeezed and by −11 meV when stretched, so dE/d ln V is −0.49 eV and dE/dP is 9.6 meV per GPa.", "The least direct gap changes by −1 meV when squeezed and by −1 meV when stretched, so its dE/d ln V is −0.01 eV and its dE/dP is 0.2 meV per GPa. The two sides differ, so that slope is rough.", "A slope of under 1 eV in the volume is within the method's error, so even its sign is unsure."]}, "run_times": {"this_property": ["r²SCAN relaxation in a fixed cell, 6 runs (28 atoms, 90 k-points): from 25 s (1 step) to 74 s (6 steps) on 16 vCPUs (Intel Xeon), summing to 5.1 min.", "r²SCAN single point with band energies, 3 runs (28 atoms, 24 k-points, bands at 55 k-points): 22 to 37 s each on 16 vCPUs (Intel Xeon), summing to 92 s.", "Together these used 1.8 vCPU-hours."]}}